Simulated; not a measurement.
{"series": "In on Mg's site in different crystals", "what_changes": "the host, in order of its band gap", "about": "These values are gathered from the members' own records, and the series may have further members that aren't given here. A pair of members is compared in the methods that have both. The methods disagree on it if two put it in opposite orders, each by more than any stated margin, and it's otherwise too close to tell if one is within that margin. Signs are counted likewise. A percentage is null where the mean size is within the margin. Agreement between methods doesn't show that they're right.", "quantities": [{"quantity": "the donor level, at which it stops being positive, in eV below the conduction-band bottom", "methods_and_checks": ["Each member is one guest atom in a supercell at one k-point, corrected for the cell's size, and usually by a larger cell in r²SCAN, which in narrow gaps has four. With VASP its structures were searched for in PBEsol and relaxed in r²SCAN, with rVV10 where that is named. The hybrids HSE06 and DD-RSH-CAM, in our DFT code, start mainly from those and from each other's, and r²SCAN's levels are set against HSE06's band edges, so the three aren't independent. Spin–orbit coupling is left out. Where an element has several sites, members may be on different ones. A value that isn't settled is left out, and the members' own records have further doubts. On 104 measured levels r²SCAN was 14% of the gap off on average, which passed our mark. It missed on 3d metals on a site and in Ge. On 105 measured levels HSE06 was 13% of the gap off on average, which passed our mark. It missed on 3d metals on a site, on interstitials and in Ge. On 98 measured levels DD-RSH-CAM was 16% of the gap off on average, which passed our mark. It missed on 3d metals on a site, on interstitials, in Ge, on single acceptors, on interstitial hydrogen and on 3d metals. The tests of the method as it's run here weren't blind: the calculation, and our rules for which values count, were refined after results on those cases had been seen, though nothing was fitted to them. In earlier blind tests against measurement, all three passed our mark on hydrogen and missed it on single donors, and r²SCAN passed it on 3d metals and missed it on single acceptors. A level in the gap is never negative, so the tally of signs says nothing here."], "members": [{"member": "MgZn7Se8 (F-43m)", "note": "A hydrogen-like model gives it in each method.", "r²SCAN": 0.02, "HSE06": 0.02, "DD-RSH-CAM": 0.02}, {"member": "MgZn3Se4 (P-43m)", "note": "It is (+1/−1) in DD-RSH-CAM. A hydrogen-like model gives it in HSE06. It isn't settled in r²SCAN.", "HSE06": 0.03, "DD-RSH-CAM": 0.04}, {"member": "Mg3CdTe4 (P-43m)", "note": "It isn't settled in r²SCAN+rVV10.", "HSE06": 0.5, "DD-RSH-CAM": 0.72}, {"member": "MgZnSe2 (P-4m2)", "note": "It is (+1/−1) in DD-RSH-CAM. It isn't settled in r²SCAN+rVV10 and HSE06.", "DD-RSH-CAM": 0.3}, {"member": "MgZnO2 (Pmc2_1)", "note": "It isn't settled in r²SCAN and HSE06.", "DD-RSH-CAM": 0.4}, {"member": "MgO (Fm-3m)", "note": "It is (+1/−1) in HSE06 and DD-RSH-CAM. It isn't settled in r²SCAN.", "HSE06": 0.69, "DD-RSH-CAM": 1.14}, {"member": "MgAl2O4 (Fd-3m)", "r²SCAN": 1.31, "HSE06": 1.32, "DD-RSH-CAM": 1.86}, {"member": "MgF2 (P4_2/mnm)", "note": "It is (+1/−1) in DD-RSH-CAM.", "r²SCAN": 2.79, "HSE06": 2.66, "DD-RSH-CAM": 3.83}], "agreement": {"margin": 0.05, "all methods": {"on_each_member's_sign": {"agree": 4, "disagree": 0, "too_close_to_tell": 2}, "on_each_pair's_order": {"agree": 14, "disagree": 0, "too_close_to_tell": 1}}, "HSE06 against DD-RSH-CAM": {"on_each_member's_sign": {"agree": 4, "disagree": 0, "too_close_to_tell": 2}, "on_each_pair's_order": {"agree": 14, "disagree": 0, "too_close_to_tell": 1}, "mean_difference": -0.398, "mean_absolute_difference_as_percent_of_the_mean_size": 31.4, "mean_absolute_difference_in_changes_between_members_as_percent_of_their_mean_size": 30.8}, "r²SCAN against DD-RSH-CAM": {"on_each_member's_sign": {"agree": 2, "disagree": 0, "too_close_to_tell": 1}, "on_each_pair's_order": {"agree": 3, "disagree": 0}, "mean_difference": -0.53, "mean_absolute_difference_as_percent_of_the_mean_size": 27.8, "mean_absolute_difference_in_changes_between_members_as_percent_of_their_mean_size": 27.3}}}, {"quantity": "the acceptor level, at which it turns negative, in eV above the valence-band top", "methods_and_checks": ["Each member is one guest atom in a supercell at one k-point, corrected for the cell's size, and usually by a larger cell in r²SCAN, which in narrow gaps has four. With VASP its structures were searched for in PBEsol and relaxed in r²SCAN, with rVV10 where that is named. The hybrids HSE06 and DD-RSH-CAM, in our DFT code, start mainly from those and from each other's, and r²SCAN's levels are set against HSE06's band edges, so the three aren't independent. Spin–orbit coupling is left out. Where an element has several sites, members may be on different ones. A value that isn't settled is left out, and the members' own records have further doubts. On 104 measured levels r²SCAN was 14% of the gap off on average, which passed our mark. It missed on 3d metals on a site and in Ge. On 105 measured levels HSE06 was 13% of the gap off on average, which passed our mark. It missed on 3d metals on a site, on interstitials and in Ge. On 98 measured levels DD-RSH-CAM was 16% of the gap off on average, which passed our mark. It missed on 3d metals on a site, on interstitials, in Ge, on single acceptors, on interstitial hydrogen and on 3d metals. The tests of the method as it's run here weren't blind: the calculation, and our rules for which values count, were refined after results on those cases had been seen, though nothing was fitted to them. In earlier blind tests against measurement, all three passed our mark on hydrogen and missed it on single donors, and r²SCAN passed it on 3d metals and missed it on single acceptors. A level in the gap is never negative, so the tally of signs says nothing here."], "members": [{"member": "MgZn7Se8 (F-43m)", "note": "None was found in each method."}, {"member": "MgZn3Se4 (P-43m)", "note": "It is (+1/−1) in DD-RSH-CAM. None is counted, though there may be one, in r²SCAN and HSE06.", "DD-RSH-CAM": 3.33}, {"member": "Mg3CdTe4 (P-43m)", "note": "It isn't settled in r²SCAN+rVV10.", "HSE06": 2.28, "DD-RSH-CAM": 2.65}, {"member": "MgZnSe2 (P-4m2)", "note": "It is (+1/−1) in DD-RSH-CAM. None is counted, though there may be one, in r²SCAN+rVV10 and HSE06.", "DD-RSH-CAM": 3.45}, {"member": "MgZnO2 (Pmc2_1)", "note": "None is counted, though there may be one, in r²SCAN and HSE06.", "DD-RSH-CAM": 5.67}, {"member": "MgO (Fm-3m)", "note": "It is (+1/−1) in HSE06 and DD-RSH-CAM. None is counted, though there may be one, in r²SCAN.", "HSE06": 5.85, "DD-RSH-CAM": 7.39}, {"member": "MgAl2O4 (Fd-3m)", "r²SCAN": 6.53, "HSE06": 6.45, "DD-RSH-CAM": 7.92}, {"member": "MgF2 (P4_2/mnm)", "note": "It is (+1/−1) in DD-RSH-CAM.", "r²SCAN": 7.0, "HSE06": 7.0, "DD-RSH-CAM": 10.39}], "agreement": {"margin": 0.05, "all methods": {"on_each_member's_sign": {"agree": 4, "disagree": 0}, "on_each_pair's_order": {"agree": 6, "disagree": 0}}, "HSE06 against DD-RSH-CAM": {"on_each_member's_sign": {"agree": 4, "disagree": 0}, "on_each_pair's_order": {"agree": 6, "disagree": 0}, "mean_difference": -1.69, "mean_absolute_difference_as_percent_of_the_mean_size": 23.9, "mean_absolute_difference_in_changes_between_members_as_percent_of_their_mean_size": 38.4}, "r²SCAN against DD-RSH-CAM": {"on_each_member's_sign": {"agree": 2, "disagree": 0}, "on_each_pair's_order": {"agree": 1, "disagree": 0}, "mean_difference": -2.39, "mean_absolute_difference_as_percent_of_the_mean_size": 26.1, "mean_absolute_difference_in_changes_between_members_as_percent_of_their_mean_size": 81.0}}}, {"quantity": "formation energy from the elements at 0 K, with the Fermi level in mid-gap, in eV", "methods_and_checks": ["The guest comes from its element at 0 K, and any atom that it replaces returns to its own, so no compound limits their chemical potentials. The Fermi level is in the middle of HSE06's gap, and each method has its own lowest charge there. The elements have r²SCAN's structures and magnetic orders in each method, but for weak moments and moves worth under 0.05 eV, and any change that r²SCAN found in a larger supercell is added in each. Unless it's noted otherwise, the r²SCAN and rev-vdW-DF2 values are VASP's, shifted by our DFT code's difference from it on single points in r²SCAN. The HSE06 value comes from the same code and supercells as its levels, with no dispersion forces. The rev-vdW-DF2 value comes from single points in VASP on r²SCAN's structures and spins, at each charge within 0.5 eV of the lowest in r²SCAN. HSE06's and rev-vdW-DF2's formation energies haven't been checked against measurements."], "members": [{"member": "MgZn7Se8 (F-43m)", "r²SCAN": 1.48, "HSE06": 1.44, "rev-vdW-DF2": 1.57}, {"member": "MgZn3Se4 (P-43m)", "r²SCAN": 1.41, "HSE06": 1.37, "rev-vdW-DF2": 1.47}, {"member": "Mg3CdTe4 (P-43m)", "HSE06": 1.29}, {"member": "MgZnSe2 (P-4m2)", "r²SCAN+rVV10": 1.44, "HSE06": 1.39, "rev-vdW-DF2": 1.5}, {"member": "MgZnO2 (Pmc2_1)", "r²SCAN": 2.04, "HSE06": 2.12, "rev-vdW-DF2": 2.27}, {"member": "MgO (Fm-3m)", "r²SCAN": 3.59, "HSE06": 3.73, "rev-vdW-DF2": 3.87}, {"member": "MgAl2O4 (Fd-3m)", "r²SCAN": 3.47, "HSE06": 3.6, "rev-vdW-DF2": 3.72}, {"member": "MgF2 (P4_2/mnm)", "r²SCAN": 3.95, "HSE06": 4.11, "rev-vdW-DF2": 4.34}], "agreement": {"margin": 0.1, "all methods": {"on_each_member's_sign": {"agree": 7, "disagree": 0}, "on_each_pair's_order": {"agree": 18, "disagree": 0, "too_close_to_tell": 3}}, "rev-vdW-DF2 against HSE06": {"on_each_member's_sign": {"agree": 7, "disagree": 0}, "on_each_pair's_order": {"agree": 18, "disagree": 0, "too_close_to_tell": 3}, "mean_difference": 0.14, "mean_absolute_difference_as_percent_of_the_mean_size": 5.5, "mean_absolute_difference_in_changes_between_members_as_percent_of_their_mean_size": 3.3}, "r²SCAN against HSE06": {"on_each_member's_sign": {"agree": 6, "disagree": 0}, "on_each_pair's_order": {"agree": 14, "disagree": 0, "too_close_to_tell": 1}, "mean_difference": -0.0717, "mean_absolute_difference_as_percent_of_the_mean_size": 3.6, "mean_absolute_difference_in_changes_between_members_as_percent_of_their_mean_size": 7.2}}}]}